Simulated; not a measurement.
{"material": "amorphous SiO₂/largely crystalline HfO₂ with an oxide layer of 75% Ge and 25% Ba", "family": "dipole layers between amorphous silica and largely crystalline hafnia", "design": {"dopant": "Ba", "codopant": "Ge", "share": 75}, "added_cations_1e14_per_cm2": {"Ba": 1.81, "Ge": 5.44}, "method": "Learned potentials made this structure. NEP89 quenched the two films, and PET-MAD relaxed them, and then, with every mass set to 25 u, melted the middle of the stack at 5000 K, held it at 3200 K for 4.5 ps, cooled it to 1400 K in 9 ps and then to 100 K, and relaxed it. r²SCAN at 500 eV (PAW, Γ point, dipole correction) then relaxed it for up to 12 steps, towards 0.12 eV/Å. Atoms tagged 0 stayed where the potentials put them, and those tagged 2 moved as one body. The undoped stacks' and crystalline oxides' values were calculated beforehand in the DFT code, with the same PAW files. A threshold shift is the vacuum step of a blank, which is the same stack with a layer of HfO₂, less this stack's.", "check_against_measurements": "This method missed its check: for six elements, differences between mean shifts were 0.32 V off, where 0.25 was allowed and predicting no change gives 0.44. That supports a large change's direction, and not its size. The other quantities are unchecked. No measured shift was compared for Ba. No measured shift was compared for Ge.", "limits": "There is no silicon channel, gate metal or fixed charge, and the layer was put at the interface by hand. The potentials have no explicit long-range electrostatics. PET-MAD's energies favour large dipoles more than r²SCAN's do, so it probably exaggerates differences between layers. The slab's free faces can set its gap. The melt's height is fixed by an assumed volume for each oxide, which the added thickness mostly repeats.", "note": "This is one small glass. Its step scatters from glass to glass by 0.6 to 1.2 V, depending on the layer, so only the mean of many is a prediction. A state's shares are as the DFT code divides it among the atoms, and another division would give other shares.", "zero_of_the_shifts": "The blank only adds HfO₂ to HfO₂, which should shift nothing, yet its vacuum step lies 0.26 ± 0.05 V from that of the stack with no layer, for an unknown cause. So the zero of these shifts is unsure by about that much, and those from the blank were mostly more negative than the measured ones.", "threshold_shift_of_all_cells_V": {"mean": -0.513, "standard_error": 0.077, "cells": 126, "mean_from_the_stack_with_no_layer": -0.243}, "r2SCAN": {"vacuum_step_hafnia_less_silica_eV": -1.563, "slab_gap_eV": 4.2, "highest_filled_state_shares": {"Si": 0.01, "O": 0.96, "Hf": 0.02, "Ba": 0.0, "Ge": 0.01}, "lowest_empty_state_shares": {"Si": 0.01, "O": 0.55, "Hf": 0.25, "Ba": 0.02, "Ge": 0.17}, "threshold_shift_V": -0.042, "largest_force_left_eV_per_angstrom": 0.105, "dopants": {"Ba": {"effective_coordination_number": 4.73, "oxygen_bond_angstrom": 2.725, "share_of_its_oxygens_on_Si": 0.58, "share_of_its_oxygens_on_Hf": 0.17}, "Ge": {"effective_coordination_number": 4.72, "oxygen_bond_angstrom": 1.824, "share_of_its_oxygens_on_Si": 0.17, "share_of_its_oxygens_on_Hf": 0.7}}, "Si_O_Si_bridges": 45, "oxygens_on_one_Si": 7, "O_O_bonds": 0}, "structure_from_the_learned_potentials": {"cell_angstrom": [10.5, 10.5, 30.0], "elements": "Si Si O O Si O O Si O Si Si Si O O O O Si Si O O O O Si O O O O O Si O Si O O O O O Si O Si O Si O O O O O O O O O Si O Si Si Si Si O Si O O O O O Si Si O O O O O O Si O Hf O Hf O O O O O O O O O Hf O Hf Hf O O O O O O Hf Hf O Hf Hf O O O O O O Hf Hf O Hf Hf Hf O O Hf O Hf O O Hf O Hf O O Hf Hf O Hf O O O O O O Hf O O O O Hf O Hf O O Ba O Ge O O Ge Ba O Ge Ge O O O O O O Ge O Ge O O O", "tags": "0110000100011010001011010101101001010110101110000001011100011110110101012221211111212112122112121111211222211121222122222222121122211122112211111111111111111111111111", "positions_angstrom": [[4.136, 7.156, 6.691], [7.366, 9.559, 12.74], [7.676, 2.558, 11.507], [8.192, 3.64, 9.009], [0.783, 10.255, 6.343], [3.46, 0.611, 9.375], [5.888, 6.121, 8.91], [4.032, 6.279, 11.911], [10.328, 5.417, 8.288], [1.398, 2.364, 6.836], [1.23, 7.497, 6.262], [6.452, 6.712, 13.42], [0.629, 8.348, 11.809], [1.045, 3.868, 6.412], [2.662, 2.733, 10.497], [9.166, 0.664, 9.208], [3.33, 0.616, 7.768], [4.938, 7.411, 9.306], [4.914, 6.234, 13.234], [4.761, 0.127, 7.228], [8.022, 10.116, 17.199], [6.57, 6.975, 15.044], [5.347, 4.935, 7.888], [3.11, 0.65, 12.121], [4.253, 4.158, 8.797], [6.417, 8.203, 12.685], [7.31, 9.97, 7.444], [1.37, 6.429, 10.194], [9.551, 8.289, 11.36], [4.71, 5.647, 6.572], [8.67, 3.449, 10.566], [0.608, 2.029, 8.218], [0.932, 1.259, 5.708], [1.081, 0.584, 10.392], [3.703, 7.352, 8.25], [3.882, 4.784, 11.356], [5.804, 9.42, 7.512], [5.223, 2.555, 10.934], [9.091, 5.636, 12.706], [8.168, 1.87, 7.062], [0.004, 1.474, 9.61], [9.794, 10.191, 6.939], [6.34, 1.869, 16.27], [8.603, 9.572, 11.648], [2.64, 6.81, 12.526], [0.265, 6.257, 5.819], [1.03, 7.616, 7.892], [5.348, 8.243, 6.444], [2.071, 10.156, 7.361], [5.714, 8.797, 9.016], [7.937, 3.423, 7.436], [10.093, 2.679, 10.58], [8.584, 0.428, 7.686], [2.612, 1.076, 10.693], [4.056, 3.532, 10.317], [1.212, 6.82, 11.766], [6.418, 3.913, 7.259], [10.377, 4.962, 6.726], [2.784, 7.264, 5.834], [4.496, 7.354, 10.831], [4.17, 5.775, 16.236], [8.964, 4.845, 11.257], [9.961, 9.094, 18.973], [0.256, 6.779, 9.057], [6.282, 1.973, 12.061], [8.955, 7.257, 12.436], [2.973, 2.084, 7.138], [9.597, 7.679, 9.82], [0.846, 8.879, 5.492], [0.386, 5.679, 12.522], [8.918, 4.305, 6.481], [5.669, 2.836, 15.153], [3.546, 0.39, 24.444], [10.166, 7.388, 22.98], [6.032, 2.138, 22.68], [8.862, 5.593, 20.427], [6.029, 5.638, 22.688], [4.842, 7.61, 20.837], [7.505, 4.098, 20.324], [4.621, 3.728, 20.786], [6.727, 9.304, 19.4], [4.247, 8.173, 18.558], [0.78, 9.136, 22.688], [10.311, 5.691, 19.068], [0.778, 5.639, 22.694], [0.8, 7.499, 19.224], [9.948, 3.849, 20.894], [2.253, 2.139, 24.072], [6.39, 0.51, 17.776], [8.794, 3.887, 24.449], [8.755, 2.144, 22.485], [6.518, 7.256, 17.431], [9.545, 0.394, 20.724], [3.508, 2.145, 22.488], [2.007, 0.414, 20.706], [10.165, 3.888, 22.977], [3.435, 1.972, 20.212], [9.895, 7.434, 20.882], [0.785, 3.818, 18.326], [8.683, 2.323, 20.352], [6.03, 9.137, 22.685], [2.226, 7.367, 20.581], [6.776, 4.69, 17.545], [3.506, 9.136, 22.492], [3.544, 3.888, 24.447], [8.752, 5.637, 22.492], [2.252, 5.637, 24.077], [3.524, 9.257, 20.283], [1.397, 6.181, 15.431], [8.478, 8.968, 20.339], [2.251, 9.136, 24.076], [0.676, 0.356, 19.256], [8.794, 0.391, 24.439], [8.793, 7.388, 24.451], [7.5, 9.136, 24.073], [6.069, 4.392, 15.146], [10.168, 0.388, 22.972], [6.353, 3.887, 24.498], [3.503, 5.637, 22.491], [7.502, 2.139, 24.069], [3.543, 7.387, 24.445], [4.918, 0.389, 22.974], [6.355, 0.39, 24.498], [1.103, 3.886, 24.504], [3.4, 5.646, 20.34], [7.5, 5.637, 24.075], [7.755, 9.57, 14.313], [5.956, 3.82, 19.056], [1.105, 0.389, 24.498], [1.103, 7.39, 24.508], [6.352, 7.388, 24.501], [4.386, 2.666, 18.31], [4.602, 0.45, 20.951], [2.224, 4.12, 19.832], [4.915, 3.888, 22.973], [8.754, 9.134, 22.49], [7.488, 7.061, 20.027], [1.964, 3.403, 16.698], [0.78, 2.14, 22.685], [4.915, 7.386, 22.974], [7.026, 1.881, 19.223], [7.648, 8.562, 16.079], [9.293, 7.364, 16.164], [2.098, 6.296, 18.119], [2.187, 4.108, 14.013], [5.066, 5.731, 19.206], [3.789, 9.52, 17.297], [1.955, 9.266, 18.696], [5.449, 9.643, 16.491], [3.192, 2.157, 16.989], [4.054, 9.951, 13.957], [6.402, 0.319, 12.251], [5.977, 5.737, 16.352], [2.723, 6.693, 16.536], [2.037, 1.79, 18.583], [2.964, 8.386, 16.134], [4.283, 0.122, 18.672], [10.134, 4.535, 16.834], [10.062, 2.182, 18.848], [7.385, 5.546, 12.923], [10.092, 5.86, 15.733], [5.851, 2.386, 13.571], [5.882, 7.509, 19.169], [3.006, 0.467, 16.405], [4.04, 2.656, 15.397], [9.404, 5.143, 14.293]]}, "structure_after_r2SCAN": {"cell_angstrom": [10.5, 10.5, 30.0], "elements": "Si Si O O Si O O Si O Si Si Si O O O O Si Si O O O O Si O O O O O Si O Si O O O O O Si O Si O Si O O O O O O O O O Si O Si Si Si Si O Si O O O O O Si Si O O O O O O Si O Hf O Hf O O O O O O O O O Hf O Hf Hf O O O O O O Hf Hf O Hf Hf O O O O O O Hf Hf O Hf Hf Hf O O Hf O Hf O O Hf O Hf O O Hf Hf O Hf O O O O O O Hf O O O O Hf O Hf O O Ba O Ge O O Ge Ba O Ge Ge O O O O O O Ge O Ge O O O", "tags": "0110000100011010001011010101101001010110101110000001011100011110110101012221211111212112122112121111211222211121222122222222121122211122112211111111111111111111111111", "positions_angstrom": [[4.136, 7.156, 6.691], [7.376, 9.708, 12.578], [7.686, 2.673, 11.518], [8.192, 3.64, 9.009], [0.783, 10.255, 6.343], [3.46, 0.611, 9.375], [5.888, 6.121, 8.91], [3.97, 6.325, 11.902], [10.328, 5.417, 8.288], [1.398, 2.364, 6.836], [1.23, 7.497, 6.262], [6.438, 6.885, 13.241], [0.611, 8.416, 11.748], [1.045, 3.868, 6.412], [2.639, 2.78, 10.455], [9.166, 0.664, 9.208], [3.33, 0.616, 7.768], [4.938, 7.411, 9.306], [4.876, 6.473, 13.192], [4.761, 0.127, 7.228], [7.909, 10.372, 17.024], [6.631, 7.17, 14.849], [5.347, 4.935, 7.888], [3.106, 0.754, 12.099], [4.253, 4.158, 8.797], [6.415, 8.364, 12.491], [7.31, 9.97, 7.444], [1.346, 6.424, 10.207], [9.541, 8.39, 11.268], [4.71, 5.647, 6.572], [8.685, 3.51, 10.552], [0.608, 2.029, 8.218], [0.932, 1.259, 5.708], [1.073, 0.614, 10.398], [3.703, 7.352, 8.25], [3.874, 4.816, 11.38], [5.804, 9.42, 7.512], [5.228, 2.623, 10.856], [8.996, 5.771, 12.611], [8.168, 1.87, 7.062], [-0.007, 1.491, 9.608], [9.794, 10.191, 6.939], [6.217, 2.161, 16.158], [8.629, 9.701, 11.516], [2.576, 6.831, 12.524], [0.265, 6.257, 5.819], [1.03, 7.616, 7.892], [5.348, 8.243, 6.444], [2.071, 10.156, 7.361], [5.714, 8.797, 9.016], [7.937, 3.423, 7.436], [10.089, 2.705, 10.574], [8.584, 0.428, 7.686], [2.603, 1.128, 10.664], [4.032, 3.581, 10.311], [1.161, 6.879, 11.756], [6.418, 3.913, 7.259], [10.377, 4.962, 6.726], [2.784, 7.264, 5.834], [4.409, 7.391, 10.8], [4.112, 6.054, 16.035], [9.0, 4.926, 11.191], [9.824, 9.422, 18.713], [0.256, 6.779, 9.057], [6.27, 2.084, 11.998], [8.892, 7.394, 12.344], [2.973, 2.084, 7.138], [9.597, 7.718, 9.761], [0.846, 8.879, 5.492], [0.294, 5.794, 12.536], [8.918, 4.305, 6.481], [5.573, 3.081, 14.998], [3.37, 0.764, 24.164], [9.989, 7.761, 22.701], [5.856, 2.512, 22.401], [8.728, 5.936, 20.138], [5.853, 6.011, 22.408], [4.678, 7.952, 20.569], [7.381, 4.431, 20.067], [4.49, 4.1, 20.538], [6.555, 9.615, 19.18], [4.108, 8.464, 18.288], [0.604, 9.51, 22.408], [10.218, 6.033, 18.813], [0.602, 6.012, 22.414], [0.676, 7.841, 18.973], [9.816, 4.196, 20.606], [2.076, 2.512, 23.793], [6.254, 0.758, 17.59], [8.618, 4.26, 24.169], [8.579, 2.517, 22.205], [6.414, 7.546, 17.204], [9.398, 0.732, 20.469], [3.332, 2.519, 22.209], [1.838, 0.75, 20.473], [9.989, 4.262, 22.698], [3.219, 2.394, 20.009], [9.746, 7.785, 20.604], [0.657, 4.09, 18.136], [8.538, 2.658, 20.082], [5.854, 9.511, 22.406], [2.07, 7.722, 20.344], [6.694, 4.972, 17.346], [3.33, 9.51, 22.212], [3.367, 4.261, 24.167], [8.576, 6.011, 22.212], [2.075, 6.01, 23.798], [3.396, 9.628, 19.994], [1.291, 6.38, 15.307], [8.338, 9.312, 20.068], [2.075, 9.51, 23.796], [0.534, 0.67, 19.01], [8.618, 0.764, 24.159], [8.616, 7.762, 24.171], [7.324, 9.51, 23.794], [6.006, 4.624, 14.945], [9.992, 0.762, 22.692], [6.177, 4.26, 24.219], [3.327, 6.011, 22.211], [7.326, 2.512, 23.789], [3.367, 7.761, 24.166], [4.742, 0.762, 22.694], [6.179, 0.764, 24.219], [0.927, 4.26, 24.225], [3.246, 6.019, 20.023], [7.324, 6.01, 23.796], [7.765, 9.745, 14.14], [5.819, 4.11, 18.832], [0.929, 0.763, 24.219], [0.926, 7.764, 24.228], [6.176, 7.762, 24.221], [4.219, 2.987, 18.122], [4.436, 0.85, 20.663], [2.094, 4.388, 19.668], [4.738, 4.261, 22.694], [8.578, 9.508, 22.211], [7.352, 7.399, 19.773], [1.859, 3.695, 16.513], [0.604, 2.513, 22.406], [4.739, 7.759, 22.695], [6.88, 2.184, 19.001], [7.609, 8.802, 15.926], [9.274, 7.636, 16.094], [2.078, 6.563, 17.983], [1.921, 4.104, 13.909], [4.96, 6.054, 18.967], [3.7, 9.799, 17.0], [1.827, 9.596, 18.459], [5.354, 9.905, 16.198], [3.082, 2.424, 16.783], [4.08, 9.802, 13.71], [6.393, 0.441, 12.108], [5.912, 5.985, 16.129], [2.648, 6.923, 16.355], [1.89, 2.093, 18.35], [2.827, 8.619, 15.911], [4.195, 0.394, 18.368], [9.979, 4.746, 16.668], [9.914, 2.485, 18.594], [7.28, 5.679, 12.674], [9.988, 6.108, 15.613], [5.812, 2.504, 13.481], [5.739, 7.813, 18.918], [2.885, 0.748, 16.156], [3.946, 2.974, 15.238], [9.185, 5.394, 14.23]]}, "run_times": ["melt and quench of 2 cells with the learned potential PET-MAD, 64 runs (166 atoms): 2,185 to 6,612 s each on 4 vCPUs (AMD EPYC, Intel Xeon).", "r²SCAN relaxation, 128 runs (166 atoms): 106 to 1,053 s each on 16 vCPUs (AMD EPYC, Intel Xeon).", "HSE06 single point, 4 runs (166 atoms): 388 to 528 s each on 16 vCPUs (AMD EPYC)."]}